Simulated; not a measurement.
{"formula": "Cs2Na3TlO4", "space_group": "P2_1/c", "property": "surface energy and band edges", "of": {"face": "(1 0 0)", "termination": "Na, with Na at 0.14 Å and 2 Cs at 0.61 Å beneath it as cut"}, "method": {"name": "r²SCAN on a slab, with HSE06 for the band edges that are marked so", "program": "dft", "known_error": "In our tests on ten faces, ionisation energies were on average 0.4 eV off in HSE06 and 0.8 in r²SCAN, and up to 1.1 and 1.7 too low (MgO), and seven faces' affinities 0.3 and 0.4 eV off on average, and up to 0.9 and 1.2; the surface energy is untested."}, "notes": ["The cut breaks 9.4 Cs–O (3.30 to 3.60 Å) and 6.2 Na–O (2.29 to 2.30 Å) bonds per nm², for the two new faces together.", "The slab is bare and stoichiometric. A learned potential (PET-OMat) chose its cut and starting positions, from which r²SCAN relaxed it, with its middle held. A reconstruction may have been missed.", "The remaining notes are on the crystal's structure and ground state.", "The gap in r²SCAN is typically 20 to 30% too narrow, by our tests."], "structure": {"cell": {"a": 6.409, "b": 10.152, "c": 12.618, "beta": 111.15}, "sites": [["Cs", "4e", 0.216, 0.23, 0.1085], ["Cs", "4e", 0.2182, 0.002, 0.8641], ["Na", "4e", 0.1143, 0.7436, 0.198], ["Na", "4e", 0.1373, 0.0073, 0.4315], ["Na", "4e", 0.4089, 0.5254, 0.7945], ["Tl", "4e", 0.4022, 0.7199, 0.0631], ["O", "4e", 0.2357, 0.5586, 0.123], ["O", "4e", 0.2479, 0.1772, 0.3456], ["O", "4e", 0.2753, 0.5985, 0.6085], ["O", "4e", 0.2744, 0.6902, 0.8805]], "relaxed_in": "r²SCAN", "starting_structure": "a calculated one from the Materials Project", "slab": {"atoms": 120, "thickness_A": 17.9, "surface_cell": {"a": 10.15, "b": 12.62, "gamma": 90.0}}}, "values": {"surface_energy_J_per_m2": 0.31, "ionisation_energy_eV": 3.35, "electron_affinity_eV": 1.32, "ionisation_energy_hse06_eV": 3.98, "electron_affinity_hse06_eV": 1.05, "gap_at_face_eV": 2.04, "tensile_surface_stress_averaged_over_directions_N_per_m": 0.5, "outer_atoms_move_out_from_slab_middle_A": {"Na": -0.1}}, "ground_state": {"method": "r²SCAN", "program": "dft", "energy_above_hull_meV_per_atom": 0, "magnetic_order": "none"}, "notes_on_the_results": {"notes": ["The values leave out spin–orbit coupling, which takes the crystal's gap from 2.04 to 2.04 eV, and can move both band edges."]}, "run_times": {"this_property": ["The learned potential PET-OMat, first guess at the structure, which DFT may not use (40 atoms): 11 s on 4 vCPUs (AMD EPYC).", "The learned potential PET-OMat, screening and relaxations of candidate slabs, 4 runs: from 99 s (at most 128 atoms, 1 face) to 9.2 min (at most 128 atoms, 13 faces) on 16 vCPUs, summing to 19 min.", "r²SCAN relaxation in a fixed cell, 6 runs (cell with vacuum): from 57 s (80 atoms, 4 k-points, 4 steps) to 3.4 min (120 atoms, 6 k-points, 6 steps) on 16 vCPUs (Intel Xeon), summing to 12 min.", "r²SCAN single point, 11 runs: from 15 s (40 atoms, 20 k-points) to 2.2 min (120 atoms, 8 k-points, cell with vacuum) on 16 vCPUs (Intel Xeon), summing to 9.7 min.", "r²SCAN single point (40 atoms, 4 k-points, cell with vacuum): 63 s on 4 vCPUs (Intel Xeon).", "r²SCAN single point with band energies, 4 runs: from 17 s (40 atoms, 16 k-points, bands at 1 k-point) to 4.0 min (120 atoms, 8 k-points, bands at 17 k-points, cell with vacuum) on 16 vCPUs (Intel Xeon), summing to 10 min.", "r²SCAN single point with band energies (40 atoms, 12 k-points, bands at 1 k-point): 14 s on 4 vCPUs (AMD EPYC).", "HSE06 single point with band energies (40 atoms, 12 k-points, bands at 1 k-point): 59 s on 32 vCPUs (Intel Xeon).", "HSE06 single point, 3 runs (cell with vacuum): from 71 s (40 atoms, 4 k-points) to 2.6 min (80 atoms, 2 k-points) on 16 vCPUs (Intel Xeon), summing to 6.0 min.", "Together these used 16 vCPU-hours.", "These runs were for 3 cuts of its faces together."]}}